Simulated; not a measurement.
{"formula": "LaCuOS", "space_group": "P4/nmm", "property": "point defect", "of": {"defect": "S on O's site"}, "method": {"name": "r²SCAN supercell at one k-point, searched from several starting structures in PBEsol, corrected for its size, and set against HSE06's band edges", "program": "VASP 6.6.1, with our DFT code for the band edges and the permittivity, and pydefect 0.10.1 for the correction"}, "notes": ["Charges from +2 to −2 were calculated, in a supercell of 64 atoms whose images lie 11.3 Å apart. There, at one mean-value k-point, away from Γ, VASP relaxed 16 defect structures with PBEsol, and then, with r²SCAN, the best at each charge that the defect held. A relaxation stops, often at its first step in the second functional, once it is predicted to gain under 4 meV more in the first or 8 meV in the second, and that gain is counted. One that runs out of steps may have up to 50 meV left. The size correction (after Kumagai and Oba) uses a static permittivity of 17 to 23 by axis.", "O₂ is taken as no richer than at 1000 K and 1 bar, and all else is at 0 K.", "An electron that might trap itself beside it wasn't sought. Only the nearest neighbours are listed, so longer bonds may be left out. HSE06 often makes so wide a gap too narrow, by a few tenths of an eV or, in the widest, by over 2 eV, so levels may lie further from one edge or both than is given, and one just inside the true gap may be missed. The edges' error also passes into the formation energies of charged states, and of those with a shallow or localised carrier.", "The remaining notes are on the crystal's structure and ground state.", "r²SCAN puts Cu's and Ag's filled d levels too high, so such a compound's gap is typically 0.6 to 1.1 eV too narrow, and can close."], "caution": "Some of these results are doubtful; see the notes after them.", "structure": {"origin_choice": 2, "cell": {"a": 3.98, "c": 8.536}, "sites": [["La", "2c", 0.25, 0.25, 0.3515], ["Cu", "2a", 0.75, 0.25, 0], ["O", "2b", 0.75, 0.25, 0.5], ["S", "2c", 0.25, 0.25, 0.8419]], "relaxed_in": "r²SCAN", "starting_structure": "a measured one from the Crystallography Open Database"}, "values": {"host_band_gap_eV": 2.89, "stable_charges": [0], "transition_levels": [], "formation_energy_with_fermi_level_at_valence_band_top_eV": {"+2": 2.59, "0": 2.53}, "formation_energy_with_fermi_level_in_mid_gap_eV": 2.53, "growth_for_these_energies": {"favours_the_defect": "most", "chemical_potentials_from_elements_at_0_K_eV": {"S": -0.37, "O": -2.61}, "in_equilibrium_with": ["solid LaCuS₂ from our own calculations"]}, "opposite_growth": {"chemical_potentials_from_elements_at_0_K_eV": {"S": -0.84, "O": -2.33}, "in_equilibrium_with": ["elemental Cu", "solid La₂O₂S from the Materials Project", "solid La₂O₂(SO₄) from the Materials Project"], "adds_to_formation_energy_eV": 0.75}}, "ground_state": {"method": "r²SCAN", "program": "our DFT code", "energy_above_hull_meV_per_atom": 0, "magnetic_order": "none"}, "notes_on_the_results": {"notes": ["Aligned by the mean electrostatic potential, HSE06's valence-band top lies 0.67 eV below r²SCAN's, and its conduction-band bottom 0.27 eV above r²SCAN's, whose gap is 1.96 eV with the supercell's settings. Unless it is said below, a deep level stays put while those edges move, so its depth changes by that edge's shift.", "The defect is neutral at every Fermi level, with no level in the gap. No positive state was found to be stable in the gap (though the crossing (+2/0) lies only 0.03 eV inside the valence band).", "At a charge of 0, it has 4 La at 2.61 Å and 4 O at 2.88 Å, where O had 4 La at 2.36 Å and 4 O at 2.81 Å.", "At a charge of +2 it or the atoms near it can rearrange, but the best such structure that was found misses being stable by 0.07 eV where it comes nearest: it has 3 O at 1.69 to 2.93 Å, where O had 4 La at 2.36 Å and 4 O at 2.81 Å (of which 4 La are now 2.63 to 2.85 Å away and 1 O is now 3.22 Å away), and lies 0.6 Å off the site.", "Much of the conduction-band bottom lies on La, whose 4f levels r²SCAN misplaces, so the defect's levels are less sure than usual."], "on_the_method": {"known_error": "This sort of defect wasn't checked systematically, but donors' levels deeper than 0.1 eV were 0.4 eV from measured ones on average, and anion vacancies' 0.6 eV; formation energies were 0.5 eV off for Schottky and Frenkel pairs, nearly all in halides, and a like calculation of neutral oxygen vacancies was 0.8 eV off."}}, "run_times": {"this_property": ["Our DFT code, r²SCAN single point (8 atoms, 64 k-points): 6 s on 4 vCPUs (AMD EPYC).", "Our DFT code, HSE06 single point (8 atoms, 64 k-points): 16 s on 16 vCPUs (AMD EPYC).", "Our DFT code, r²SCAN single point with band energies (8 atoms, 128 k-points, bands at 4 k-points): 6 s on 4 vCPUs (AMD EPYC).", "Our DFT code, r²SCAN DFPT Γ-point phonons, permittivity and Born charges with their ground state (8 atoms, 100 k-points, further k-points of its own for the field's response): 33 s on 16 vCPUs (AMD EPYC).", "pydefect, finite-size charge corrections, 14 runs: 2 to 3 s each on 4 vCPUs (AMD EPYC), summing to 33 s.", "Its runs, timed or not, include those on the perfect crystal, and any on an element, but not those behind its hull of competing phases."]}}